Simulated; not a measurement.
{"formula": "La4RuCl5", "space_group": "C2/m", "property": "optical response and colour of a metal", "method": {"name": "r²SCAN+rVV10", "program": "dft", "known_error": "In our tests on 21 metals, its reflectance near 633 nm missed the measured one by 4 percentage points in the median, but by 19 to 28 in copper, TiN and AuAl₂, and in an earlier test by 38 in VN."}, "notes": ["The spectrum is that of independent particles, without local fields or spin–orbit coupling. The free electrons' damping isn't calculated, but taken as 0.1 eV. The transitions between bands are smeared by 0.1 eV, and their lifetimes, which would smooth peaks and dips, are left out.", "A reflectance is a flat surface's at normal incidence, and the colour is that of its mirror reflection in daylight. They and ε are means over polarisations. The film is free-standing and has that mean ε, and the sunlight is AM1.5G. The sphere is far smaller than the wavelength, and a value for a range is a mean over photon energy. The dip is the lowest clear local minimum from 390 to 750 nm, and its place is only rough.", "The lowest plasmon is taken as the first energy at which ε₁ rises through zero with an ε₂ under 2, or under 5 if that zero is sharp. The strongest peak of energy loss can lie far higher. Over 8 eV ε₁ often grazes zero, so the plasmon can be many eV wide, and another zero could have counted. Its energy hasn't been tested against measurement."], "caution": "The crystal's structure or ground state is in some doubt; see the notes after the results.", "values": {"unscreened_plasma_energy_of_free_electrons_eV": 1.11, "least_unscreened_plasma_energy_over_polarisations_eV": 0.26, "polarisation_of_plasmon_and_onset": "in the direction in which the crystal conducts best", "lowest_plasmon_eV": 10.97, "interband_onset_eV": null, "reflectance_percent": {"450 nm": 29, "550 nm": 23, "633 nm": 23, "650 nm": 23}, "permittivity_at_633_nm": {"ε1": 6.8, "ε2": 3.5}, "dip_in_reflectance": {"wavelength_nm": 740, "reflectance_percent": 21}, "interband_ε2": {"0.5 eV": 3.1, "0.75 eV": 2.7, "1 eV": 7.4, "1.25 eV": 4.2, "1.5 eV": 3.5, "2 eV": 3.6, "3 eV": 8.4, "5 eV": 4.2}, "colour_CIELAB": {"L*": 55, "a*": 6, "b*": -9, "C*": 10}, "sunlight_absorbed_by_an_opaque_piece_percent": 75, "daylight_through_a_10_nm_film_percent": 66, "width_of_hyperbolic_range_eV": 0.1, "absorption_of_a_small_sphere_in_water_um2_per_um3": {"400 to 700 nm": 7.9, "700 to 1350 nm": 5.3}, "mean_interband_ε2_from_800_to_2500_nm": 4.3}, "structure": {"cell": {"a": 17.626, "b": 4.319, "c": 8.497, "beta": 115.6}, "sites": [["La", "4i", 0.1548, 0, 0.0616], ["La", "4i", 0.4628, 0, 0.7231], ["Ru", "2a", 0, 0, 0], ["Cl", "2c", 0, 0, 0.5], ["Cl", "4i", 0.292, 0, 0.6816], ["Cl", "4i", 0.3516, 0, 0.1829]], "relaxed_in": "r²SCAN+rVV10", "starting_structure": "a calculated one from the Alexandria database"}, "ground_state": {"method": "r²SCAN+rVV10", "program": "dft", "energy_above_hull_meV_per_atom": 44, "magnetic_order": "none"}, "notes_on_the_results": {"notes": ["The free electrons' plasma energy is 1.11 eV (1.9 along b, 0.4 at 29° from a and 0.3 at 54° from c). The plasmon is given for light polarised in the direction in which the crystal conducts best. That polarisation's ε₁ first rises through zero at 0.67 eV, but with an ε₂ of 3.2 that is too damped to count as a plasmon. With such a loss a zero counts only if its width is under a fifth of its energy, and this one's width is 0.21 eV, which depends on the assumed damping. The lowest zero that is sharp, or has little loss, is the plasmon at 10.97 eV.", "Up to 8 eV, the mean ε₂ of the transitions between bands has local peaks of 7.8 at 1.0 eV, 8.3 at 3.1 eV and 7.5 at 4.4 eV. For light polarised in the direction in which the crystal conducts best, the ε₂ of the transitions between bands is already over 1 at 0.3 eV, the lowest energy that is looked at, so no onset is given. A clear window, in which it stays under 1 just above the plasmon, is looked for only where the plasmon lies under 5 eV.", "At 633 nm, depending on the polarisation, the reflectance runs from 21 to 26%, a contrast of 5 points.", "Between 0.5 and 5 eV, a small sphere of it in water absorbs with its most prominent peak at 0.61 eV, where its cross-section for each volume is 5.1 μm² per μm³ and ε is −2.0 + 4.1i for the polarisation that absorbs most. By 5 eV that cross-section has risen further, to 56. The sphere's plasmon needs ε₁ near −3.5 and a small ε₂.", "From 0.3 eV, the lowest energy that is looked at, to 0.40 eV the crystal is hyperbolic: ε₁ is negative for one polarisation and positive for another, and in both larger in size than ε₂. The loss matters least at 0.30 eV, where ε is −23 + 15i along b and 9.1 + 0.86i at 36° from c. Its upper end is set by the negative ε₁, and just beyond it ε is −9.8 + 9.8i along b.", "Its free electrons move almost only along one direction. Such a metal often opens a gap by a Peierls distortion, which needs a larger cell or less symmetry than the relaxation allows. r²SCAN+rVV10 misplaces the f levels of La, so the transitions from or to them are unreliable.", "The remaining notes are on the crystal's structure and ground state.", "The crystal's relaxation moved far from the starting structure."]}, "run_times": {"this_property": ["r²SCAN+rVV10 single point with independent-particle optics (10 atoms, 200 k-points, 100-point k-mesh for the optics, 181 bands, k·p interpolation between the k-points): 81 s on 16 vCPUs (AMD EPYC)."]}}